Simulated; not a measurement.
{"formula": "Sc2FePtC", "space_group": "P4/mmm", "property": "magnetic ground state among collinear orders", "method": {"name": "r²SCAN", "program": "dft", "known_error": "On metals of V to Ni other than oxides and halides in our tests, it told rightly whether a magnet has a net moment or is an antiferromagnet in 82 of 96, made strong magnets' net moments 14% too large on average, and gave moments to 13 of 22 that have no magnetic order. Its competing phases and elements may have used any of our builds. Put on one zero, their energies agreed within 0.13 meV per atom in nine of ten, but about one magnetic run in fifty ended in another state."}, "notes": ["The moments are spins alone, and a site's is that within a sphere whose radius is about 0.4 of its atom's shortest bond.", "The values with spin–orbit coupling rest on a further run, with no atom moved and the spins started along c. All the others leave it out.", "r²SCAN puts the magnetic metals Cr, Fe and Co too low in energy beside many of their compounds, so one that has been made can seem unstable, most of all where that element is among its competing phases.", "Plain r²SCAN's moments in the antiferromagnetic metals that we tested were about right where the measured ones are large, but 1 to 2 μB too high where those are about 2 μB or less. Plain r²SCAN also gives moments, small or large, to many metals that have no magnetic order."], "caution": "Some of these results are doubtful; see the notes after them.", "structure": {"cell": {"a": 4.542, "c": 3.643}, "sites": [["Sc", "2e", 0, 0.5, 0.5], ["Fe", "1a", 0, 0, 0], ["Pt", "1c", 0.5, 0.5, 0], ["C", "1b", 0, 0, 0.5]], "relaxed_in": "r²SCAN", "starting_structure": "a calculated one from the Alexandria database"}, "values": {"magnetic_order": "antiferromagnetic", "kind_of_order_is_decided_in_this_method": true, "net_moment_μB_per_formula_unit": 0.0, "site_moments_μB": {"Fe": [1.9, -1.9], "Pt": [0.06, -0.06]}, "with_spin_orbit": {"sizes_of_spin_moments_μB": {"Fe": 1.9}}, "without_it_on_the_same_k_points": {"sizes_of_spin_moments_μB": {"Fe": 1.9}}, "list_of_orders": [{"order": "the ground state's order (spins opposed in all of the Fe–Fe pairs at 3.64 Å and none at 4.54 Å)", "energy_meV_per_magnetic_atom": -196}, {"order": "spins opposed in all of the Fe–Fe pairs at 3.64 Å and all at 4.54 Å", "energy_meV_per_magnetic_atom": -170}, {"order": "spins opposed in half of the Fe–Fe pairs at 3.64 Å and none at 4.54 Å", "energy_meV_per_magnetic_atom": -108}, {"order": "parallel spins (1.4 μB on Fe)", "energy_meV_per_magnetic_atom": 0}]}, "ground_state": {"method": "r²SCAN", "program": "dft", "energy_above_hull_meV_per_atom": 55}, "notes_on_the_results": {"notes": ["By their coarse meshes of k-points, the list's energies can be several meV off.", "Spins are opposed in all of the Fe–Fe pairs at 3.64 Å and in none at 4.54 Å. The spins form alternating (001) layers, 3.6 Å apart.", "This is the lowest state found from 22 collinear starts. The list's distances and energies, per Fe, are from rougher runs with fewer k-points, on one structure close to the final one. With the two compared states relaxed and with the full k-points, this state lies 169 meV per Fe below parallel spins. The list leaves out further states, from +9.4 up."]}}